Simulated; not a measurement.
{"formula": "MgHgSn2P4", "space_group": "I-4", "property": "second-order optical susceptibility", "method": {"name": "r²SCAN perturbation theory to third order, for the electrons at low frequency with the ions held, on the structure from r²SCAN+rVV10", "program": "The DFT code, with our own scripts for the figures over directions", "known_error": "In our tests on CdTe, ZnGeP₂, GaAs and ZnO, whose gaps in r²SCAN are under 1.5 eV, the largest entries were 1.2, 1.2, 1.35 and 3.2 times those measured with infrared light (ZnO's by Zu et al., arXiv:2304.14532), and a smaller entry was far rougher."}, "notes": ["The response has local fields but no excitons, and keeps r²SCAN's own gap, which is about 1.0 eV on its k-mesh, though a mesh can miss the band edges.", "d is half of χ⁽²⁾, in Voigt's notation with x, y and z along a, b and c. Symmetry, and Kleinman's at low frequency, gives the entries that aren't listed, and all change sign in the inverted crystal.", "A powder's d is Kurtz and Perry's root mean square over orientations, which ignores phase matching. The largest d is a size, without its sign.", "A direction in square brackets is a lattice vector's.", "The tests that give the known error had no compound of Hg.", "The values leave out spin–orbit coupling.", "The remaining notes are on the crystal's structure and ground state.", "Without spin–orbit coupling, a narrow gap in r²SCAN+rVV10 of a compound of Sb, Te, Hg or Tl can be too wide as well as too narrow."], "structure": {"cell": {"a": 5.889, "c": 11.505}, "sites": [["Mg", "2a", 0, 0, 0], ["Hg", "2c", 0, 0.5, 0.25], ["Sn", "2b", 0, 0, 0.5], ["Sn", "2d", 0, 0.5, 0.75], ["P", "8g", 0.2457, 0.2527, 0.6237]], "relaxed_in": "r²SCAN+rVV10", "starting_structure": "a calculated one from the Open Quantum Materials Database"}, "values": {"powder_d_pm_per_V": 91.5, "largest_d_with_pump_and_harmonic_polarised_alike_pm_per_V": 125, "light_polarised_for_that_d": "along [221]", "d_pm_per_V": {"d14": 108, "d31": -0.76}, "refractive_indices_for_light_polarised": {"across c": 3.237, "along c": 3.239}, "miller_ratio_pm_per_V": 0.107}, "ground_state": {"method": "r²SCAN+rVV10", "program": "dft", "energy_above_hull_meV_per_atom": 43, "magnetic_order": "none"}, "notes_on_the_results": {"notes": ["Miller's ratio is the powder's d over the cube of the mean linear susceptibility. The run bounds its own numerical error at 0.03 pm/V in an entry of d."]}, "run_times": {"this_property": ["r²SCAN DFPT Raman tensors and χ⁽²⁾ with their ground state (8 atoms, 4×4×4 k-mesh, 11×11×11 k-mesh for the density and further k-points of its own for the field's response): 8.7 min on 16 vCPUs (AMD EPYC)."]}}